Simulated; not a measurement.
{"formula": "NbCr2Pt8", "space_group": "Immm", "property": "orbital make-up of the electronic states", "method": {"name": "r²SCAN, with Löwdin's projections of the states", "program": "our DFT code", "known_error": "In our tests on 61 crystals, our DFT code and VASP agreed within 0.05 eV on a centre and 1 point on a share nine times in ten, but another choice of orbitals often changes a share by 10 to 60% of itself, and typically moves a centre by 0.1 eV, or by 0.3 for an early metal's d and 0.7 for a metal's p."}, "notes": ["Our DFT code projects the states on free atoms' orbitals, made orthogonal by Löwdin's method, and our own script averages over energy, so counts and shares are approximate.", "A shell's centre is the mean energy of the middle 80% of its filled states, over all its element's atoms, and its marks are the means around their 10% and 90% points. Its count includes its share of the bonds, so a formally empty shell has one too.", "Energies are from the Fermi level, and states are counted down to −12 eV, or −17 for Nb 4d and Cr 3d. A shell may have gaps between its marks, so its centre is a mean and needn't be a level. Weight in a distant band can pull a mark far out, and the centre too.", "Densities of states are of both spins, and are converged to about 5%, except beside narrow peaks and in dips. Those at the Fermi level are averaged over about 0.1 eV, so beside a steep edge they take in its tail.", "The rest of the states lies in shells that aren't named, such as most elements' outer s, or in no orbital, as between the atoms. Most metals' empty p shells aren't projected on, so their neighbours' counts and shares take in part of that weight.", "These states are calculated without spin–orbit coupling, which would split Pt 5d.", "The remaining notes are on the crystal's structure and ground state.", "r²SCAN puts the magnetic metals Cr, Fe and Co too low in energy beside many of their compounds, so one that has been made can seem unstable, most of all where that element is among its competing phases.", "r²SCAN can give a metal moments that are too large, or that the real one lacks, and can choose the wrong order."], "structure": {"cell": {"a": 3.86, "b": 7.703, "c": 11.723}, "sites": [["Nb", "2a", 0, 0, 0], ["Cr", "4i", 0, 0, 0.3376], ["Pt", "4h", 0, 0.2332, 0.5], ["Pt", "4j", 0.5, 0, 0.1633], ["Pt", "8l", 0, 0.2576, 0.1651]], "relaxed_in": "r²SCAN", "starting_structure": "a calculated one from the Alexandria database"}, "values": {"filled_shells": {"Nb 4d": {"electrons_per_atom": 4.1, "centre_eV": -3.56, "lower_mark_eV": -6.3, "upper_mark_eV": -0.7}, "Cr 3d": {"electrons_per_atom": 4.8, "centre_eV": -1.89, "lower_mark_eV": -4.8, "upper_mark_eV": -0.5}, "Pt 5d": {"electrons_per_atom": 8.9, "centre_eV": -3.51, "lower_mark_eV": -5.9, "upper_mark_eV": -1.1}}, "states_at_the_fermi_level_per_eV_per_atom": 0.43, "mean_states_per_eV_per_atom_in_ranges_from_the_fermi_level": {"−1.5 to 0 eV": 1.1, "−0.3 to 0 eV": 0.62, "0 to 0.3 eV": 0.44, "0 to 1.5 eV": 0.52}, "shares_at_the_fermi_level_percent": {"Pt 5d": 59, "Cr 3d": 22, "Nb 4d": 7, "the rest": 13}, "states_at_the_fermi_level_per_eV_per_atom_of_its_element": {"Nb 4d": 0.31, "Cr 3d": 0.51, "Pt 5d": 0.35}}, "ground_state": {"method": "r²SCAN", "program": "our DFT code", "energy_above_hull_meV_per_atom": 84, "magnetic_order": "antiferromagnetic"}, "notes_on_the_results": {"notes": ["Within 1.5 eV of the Fermi level the density of states, per eV and atom and averaged over about 0.1 eV, is highest (1.51) at −0.75 eV. Within 1.5 eV of the Fermi level it is lowest (0.42) at +0.30 eV."]}, "run_times": {"this_property": ["Our DFT code, r²SCAN single point with density of states (22 atoms, 135 k-points, 918-point k-mesh for the density of states, spin-polarised): 3.6 min on 16 vCPUs (Intel Xeon)."]}}